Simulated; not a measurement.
{"material": "amorphous Tm₀.₉Ba₀.₁O₁.₄₅ on 4H-SiC", "family": "amorphous insulators on GaN and silicon carbide", "design": {"channel": "4H-SiC", "host": "Tm", "guest": "Ba", "share": 0.1, "nitrogen": 0}, "what": "one periodic stack of amorphous Tm₀.₉Ba₀.₁O₁.₄₅ and 4H-SiC(0001), with two interfaces", "formula": "Ba4Tm34C120H24O67Si120", "method": "Quenched from the melt with the learned potential PET-MAD, and partly relaxed in r²SCAN (our DFT code) with the channel's inner planes held. The barriers use this stack's line-up, HSE06 edges for the channel, and dielectric-dependent PBE0 edges for the vibrating glass. The channel is two mirrored halves, whose backs are capped with hydrogen and face each other across a gap.", "check_against_measurements": {"summary": "Barriers for holes were compared with 18 photoemission values from three groups, mostly of simple oxides on GaN. A change of insulator within one group's values was 0.63 eV off, against 1.03 eV for predicting no change, but among the metal oxides alone it was hardly better than predicting no change. Barriers for electrons failed the same check (1.6 eV off, no better than no change), and oxynitrides, the interface's own dipole and the other properties are unchecked.", "properties": {"barrier for holes": {"bar": "missed, with an error in a change of 0.63 eV, where 0.5 was allowed and predicting no change gives 1.03", "least_change_taken_as_resolved": "0.65 eV"}}, "failed": {"barrier for electrons": "an error in a change of 1.63 eV, against a bar of 0.50 and 1.60 for predicting no change"}}, "known_limit": "Against 12 measured cases on GaN and SiC, ten of this method's conduction edges were within about 0.8 eV, as often high as low. MgO's was about 3 eV too low, and that of an oxide of Al and Ti 1.5 eV too high. So a change in the barrier for electrons between insulators was no better than predicting none. Where our DFT code holds a lanthanide's 4f shell in the core, it uses pslibrary's PAW files with an added f projector. That projector was set by agreement with VASP, so a repeat in VASP isn't wholly independent.", "caveats": ["The learned potential treated Tm as Lu. DFT has Tm with its 4f shell in the core, so the edges leave out any 4f levels.", "By our own rule, a cell is partly crystallised if its cations' strongest Bragg peak is over half a perfect crystal's. Glassy ones have 0.15 to 0.4 of it, and some lie between.", "The hybrid's gaps of these glasses can miss those of real films by about 2 eV either way. Silica's is 9.9 eV against a measured 8.9 (Afanas'ev and Stesmans, 2000), and MgO's barriers on GaN are 2.3 eV for holes and 0.1 for electrons, against a measured 1.2 and 2.8 (Supardan and colleagues, 2019)."], "quench_ps": 13.8, "partly_crystallised": false, "strongest_bragg_peak_of_the_cations": 0.431, "barriers_ev": {"electrons": 0.053, "holes": 2.382}, "r2scan_gap_at_one_k_point_ev": 1.028, "largest_force_left_ev_angstrom": 0.08, "structure_from_learned_potential": {"lattice_angstrom": [[9.228, 5.328, 0.0], [-9.228, 5.328, 0.0], [0.0, 0.0, 46.649]], "sites_fractional": [["Si", 0.0021, 0.4997, 0.587], ["Si", 0.1681, 0.836, 0.5856], ["Si", 0.9983, 0.0039, 0.5873], ["Si", 0.1707, 0.3346, 0.5878], ["Si", 0.3334, 0.6702, 0.5881], ["Si", 0.3284, 0.1635, 0.5877], ["Si", 0.5013, 0.5012, 0.5793], ["Si", 0.6669, 0.838, 0.5895], ["Si", 0.4996, 0.0019, 0.589], ["Si", 0.6723, 0.3415, 0.5886], ["Si", 0.839, 0.6706, 0.5889], ["Si", 0.8339, 0.166, 0.5884], ["C", 0.1673, 0.6669, 0.5735], ["C", 0.3362, 0.0026, 0.5733], ["C", 0.1673, 0.1687, 0.5734], ["C", 0.3349, 0.5037, 0.5737], ["C", 0.5004, 0.8358, 0.5747], ["C", 0.4995, 0.3323, 0.5742], ["C", 0.6696, 0.6699, 0.5752], ["C", 0.8307, 0.0001, 0.5738], ["C", 0.6673, 0.1698, 0.5755], ["C", 0.8368, 0.5039, 0.5739], ["C", 0.0001, 0.8363, 0.5736], ["C", 0.0018, 0.3326, 0.5742], ["Si", 0.1667, 0.6667, 0.5334], ["Si", 0.334, 0.0004, 0.5334], ["Si", 0.1662, 0.1665, 0.5335], ["Si", 0.3327, 0.5006, 0.5327], ["Si", 0.5002, 0.8345, 0.5341], ["Si", 0.4998, 0.332, 0.533], ["Si", 0.6682, 0.6684, 0.5333], ["Si", 0.8325, 0.0002, 0.5337], ["Si", 0.6669, 0.167, 0.5343], ["Si", 0.8344, 0.5007, 0.5337], ["Si", 0.9999, 0.8337, 0.5336], ["Si", 0.9997, 0.3324, 0.5338], ["C", 0.1667, 0.5, 0.5201], ["C", 0.3333, 0.8333, 0.5201], ["C", 0.1667, 1.0, 0.5201], ["C", 0.3333, 0.3333, 0.5201], ["C", 0.5, 0.6667, 0.5201], ["C", 0.5, 0.1667, 0.5201], ["C", 0.6667, 0.5, 0.5201], ["C", 0.8333, 0.8333, 0.5201], ["C", 0.6667, 1.0, 0.5201], ["C", 0.8333, 0.3333, 0.5201], ["C", 0.0, 0.6667, 0.5201], ["C", 0.0, 0.1667, 0.5201], ["Si", 0.1667, 0.5, 0.4795], ["Si", 0.3333, 0.8333, 0.4795], ["Si", 0.1667, 1.0, 0.4795], ["Si", 0.3333, 0.3333, 0.4795], ["Si", 0.5, 0.6667, 0.4795], ["Si", 0.5, 0.1667, 0.4795], ["Si", 0.6667, 0.5, 0.4795], ["Si", 0.8333, 0.8333, 0.4795], ["Si", 0.6667, 1.0, 0.4795], ["Si", 0.8333, 0.3333, 0.4795], ["Si", 0.0, 0.6667, 0.4795], ["Si", 0.0, 0.1667, 0.4795], ["C", 0.1667, 0.6667, 0.466], ["C", 0.3333, 0.0, 0.466], ["C", 0.1667, 0.1667, 0.466], ["C", 0.3333, 0.5, 0.466], ["C", 0.5, 0.8333, 0.466], ["C", 0.5, 0.3333, 0.466], ["C", 0.6667, 0.6667, 0.466], ["C", 0.8333, 0.0, 0.466], ["C", 0.6667, 0.1667, 0.466], ["C", 0.8333, 0.5, 0.466], ["C", 0.0, 0.8333, 0.466], ["C", 0.0, 0.3333, 0.466], ["Si", 0.1667, 0.6667, 0.4255], ["Si", 0.3333, 0.0, 0.4255], ["Si", 0.1667, 0.1667, 0.4255], ["Si", 0.3333, 0.5, 0.4255], ["Si", 0.5, 0.8333, 0.4255], ["Si", 0.5, 0.3333, 0.4255], ["Si", 0.6667, 0.6667, 0.4255], ["Si", 0.8333, 0.0, 0.4255], ["Si", 0.6667, 0.1667, 0.4255], ["Si", 0.8333, 0.5, 0.4255], ["Si", 0.0, 0.8333, 0.4255], ["Si", 0.0, 0.3333, 0.4255], ["C", 1.0, 0.5, 0.4122], ["C", 0.1667, 0.8333, 0.4122], ["C", 0.0, 0.0, 0.4122], ["C", 0.1667, 0.3333, 0.4122], ["C", 0.3333, 0.6667, 0.4122], ["C", 0.3333, 0.1667, 0.4122], ["C", 0.5, 0.5, 0.4122], ["C", 0.6667, 0.8333, 0.4122], ["C", 0.5, 1.0, 0.4122], ["C", 0.6667, 0.3333, 0.4122], ["C", 0.8333, 0.6667, 0.4122], ["C", 0.8333, 0.1667, 0.4122], ["Si", 1.0, 0.5, 0.3716], ["Si", 0.1667, 0.8333, 0.3716], ["Si", 0.0, 0.0, 0.3716], ["Si", 0.1667, 0.3333, 0.3716], ["Si", 0.3333, 0.6667, 0.3716], ["Si", 0.3333, 0.1667, 0.3716], ["Si", 0.5, 0.5, 0.3716], ["Si", 0.6667, 0.8333, 0.3716], ["Si", 0.5, 1.0, 0.3716], ["Si", 0.6667, 0.3333, 0.3716], ["Si", 0.8333, 0.6667, 0.3716], ["Si", 0.8333, 0.1667, 0.3716], ["C", 0.1667, 0.6667, 0.358], ["C", 0.3333, 0.0, 0.358], ["C", 0.1667, 0.1667, 0.358], ["C", 0.3333, 0.5, 0.358], ["C", 0.5, 0.8333, 0.358], ["C", 0.5, 0.3333, 0.358], ["C", 0.6667, 0.6667, 0.358], ["C", 0.8333, 0.0, 0.358], ["C", 0.6667, 0.1667, 0.358], ["C", 0.8333, 0.5, 0.358], ["C", 0.0, 0.8333, 0.358], ["C", 0.0, 0.3333, 0.358], ["H", 0.1667, 0.6667, 0.3351], ["H", 0.3333, 0.0, 0.3351], ["H", 0.1667, 0.1667, 0.3351], ["H", 0.3333, 0.5, 0.3351], ["H", 0.5, 0.8333, 0.3351], ["H", 0.5, 0.3333, 0.3351], ["H", 0.6667, 0.6667, 0.3351], ["H", 0.8333, 0.0, 0.3351], ["H", 0.6667, 0.1667, 0.3351], ["H", 0.8333, 0.5, 0.3351], ["H", 0.0, 0.8333, 0.3351], ["H", 0.0, 0.3333, 0.3351], ["Si", 0.9954, 0.4983, 0.002], ["Si", 0.1583, 0.8272, 0.9988], ["Si", 0.0015, 0.0028, 0.9992], ["Si", 0.168, 0.3345, 0.9978], ["Si", 0.3263, 0.663, 0.0015], ["Si", 0.3301, 0.1621, 0.9989], ["Si", 0.4985, 0.5003, 0.9996], ["Si", 0.6658, 0.8354, 1.0], ["Si", 0.4914, 0.9925, 0.9998], ["Si", 0.6624, 0.33, 0.0002], ["Si", 0.832, 0.673, 0.9995], ["Si", 0.8365, 0.1659, 0.9996], ["C", 0.1618, 0.6644, 0.0145], ["C", 0.3279, 0.9954, 0.0131], ["C", 0.167, 0.1686, 0.0126], ["C", 0.3323, 0.4985, 0.0135], ["C", 0.4968, 0.8305, 0.0135], ["C", 0.4977, 0.3321, 0.0128], ["C", 0.6646, 0.6675, 0.0131], ["C", 0.8328, 0.9997, 0.0135], ["C", 0.6641, 0.1633, 0.0124], ["C", 0.8278, 0.5009, 0.0129], ["C", 0.9972, 0.8343, 0.0135], ["C", 0.0006, 0.3327, 0.0133], ["Si", 0.1659, 0.6666, 0.0544], ["Si", 0.332, 0.999, 0.0536], ["Si", 0.1668, 0.1673, 0.0533], ["Si", 0.3329, 0.4991, 0.0539], ["Si", 0.4997, 0.833, 0.054], ["Si", 0.4994, 0.333, 0.0536], ["Si", 0.6665, 0.667, 0.0538], ["Si", 0.8334, 1.0, 0.0538], ["Si", 0.6661, 0.1659, 0.0535], ["Si", 0.8321, 0.5005, 0.0539], ["Si", 0.9996, 0.8336, 0.0537], ["Si", 0.0007, 0.3329, 0.0538], ["C", 0.1667, 0.5, 0.0674], ["C", 0.3333, 0.8333, 0.0674], ["C", 0.1667, 1.0, 0.0674], ["C", 0.3333, 0.3333, 0.0674], ["C", 0.5, 0.6667, 0.0674], ["C", 0.5, 0.1667, 0.0674], ["C", 0.6667, 0.5, 0.0674], ["C", 0.8333, 0.8333, 0.0674], ["C", 0.6667, 1.0, 0.0674], ["C", 0.8333, 0.3333, 0.0674], ["C", 0.0, 0.6667, 0.0674], ["C", 0.0, 0.1667, 0.0674], ["Si", 0.1667, 0.5, 0.1079], ["Si", 0.3333, 0.8333, 0.1079], ["Si", 0.1667, 1.0, 0.1079], ["Si", 0.3333, 0.3333, 0.1079], ["Si", 0.5, 0.6667, 0.1079], ["Si", 0.5, 0.1667, 0.1079], ["Si", 0.6667, 0.5, 0.1079], ["Si", 0.8333, 0.8333, 0.1079], ["Si", 0.6667, 1.0, 0.1079], ["Si", 0.8333, 0.3333, 0.1079], ["Si", 0.0, 0.6667, 0.1079], ["Si", 0.0, 0.1667, 0.1079], ["C", 0.1667, 0.6667, 0.1215], ["C", 0.3333, 0.0, 0.1215], ["C", 0.1667, 0.1667, 0.1215], ["C", 0.3333, 0.5, 0.1215], ["C", 0.5, 0.8333, 0.1215], ["C", 0.5, 0.3333, 0.1215], ["C", 0.6667, 0.6667, 0.1215], ["C", 0.8333, 0.0, 0.1215], ["C", 0.6667, 0.1667, 0.1215], ["C", 0.8333, 0.5, 0.1215], ["C", 0.0, 0.8333, 0.1215], ["C", 0.0, 0.3333, 0.1215], ["Si", 0.1667, 0.6667, 0.1619], ["Si", 0.3333, 0.0, 0.1619], ["Si", 0.1667, 0.1667, 0.1619], ["Si", 0.3333, 0.5, 0.1619], ["Si", 0.5, 0.8333, 0.1619], ["Si", 0.5, 0.3333, 0.1619], ["Si", 0.6667, 0.6667, 0.1619], ["Si", 0.8333, 0.0, 0.1619], ["Si", 0.6667, 0.1667, 0.1619], ["Si", 0.8333, 0.5, 0.1619], ["Si", 0.0, 0.8333, 0.1619], ["Si", 0.0, 0.3333, 0.1619], ["C", 1.0, 0.5, 0.1753], ["C", 0.1667, 0.8333, 0.1753], ["C", 0.0, 0.0, 0.1753], ["C", 0.1667, 0.3333, 0.1753], ["C", 0.3333, 0.6667, 0.1753], ["C", 0.3333, 0.1667, 0.1753], ["C", 0.5, 0.5, 0.1753], ["C", 0.6667, 0.8333, 0.1753], ["C", 0.5, 1.0, 0.1753], ["C", 0.6667, 0.3333, 0.1753], ["C", 0.8333, 0.6667, 0.1753], ["C", 0.8333, 0.1667, 0.1753], ["Si", 1.0, 0.5, 0.2159], ["Si", 0.1667, 0.8333, 0.2159], ["Si", 0.0, 0.0, 0.2159], ["Si", 0.1667, 0.3333, 0.2159], ["Si", 0.3333, 0.6667, 0.2159], ["Si", 0.3333, 0.1667, 0.2159], ["Si", 0.5, 0.5, 0.2159], ["Si", 0.6667, 0.8333, 0.2159], ["Si", 0.5, 1.0, 0.2159], ["Si", 0.6667, 0.3333, 0.2159], ["Si", 0.8333, 0.6667, 0.2159], ["Si", 0.8333, 0.1667, 0.2159], ["C", 0.1667, 0.6667, 0.2294], ["C", 0.3333, 0.0, 0.2294], ["C", 0.1667, 0.1667, 0.2294], ["C", 0.3333, 0.5, 0.2294], ["C", 0.5, 0.8333, 0.2294], ["C", 0.5, 0.3333, 0.2294], ["C", 0.6667, 0.6667, 0.2294], ["C", 0.8333, 0.0, 0.2294], ["C", 0.6667, 0.1667, 0.2294], ["C", 0.8333, 0.5, 0.2294], ["C", 0.0, 0.8333, 0.2294], ["C", 0.0, 0.3333, 0.2294], ["H", 0.1667, 0.6667, 0.2524], ["H", 0.3333, 0.0, 0.2524], ["H", 0.1667, 0.1667, 0.2524], ["H", 0.3333, 0.5, 0.2524], ["H", 0.5, 0.8333, 0.2524], ["H", 0.5, 0.3333, 0.2524], ["H", 0.6667, 0.6667, 0.2524], ["H", 0.8333, 0.0, 0.2524], ["H", 0.6667, 0.1667, 0.2524], ["H", 0.8333, 0.5, 0.2524], ["H", 0.0, 0.8333, 0.2524], ["H", 0.0, 0.3333, 0.2524], ["O", 0.9994, 0.0046, 0.9646], ["O", 0.9816, 0.4939, 0.967], ["Tm", 0.2591, 0.8675, 0.8277], ["O", 0.1006, 0.7469, 0.6698], ["O", 0.1003, 0.2686, 0.6871], ["O", 0.4324, 0.0661, 0.8462], ["Tm", 0.1407, 0.8605, 0.7099], ["O", 0.5307, 0.2458, 0.8013], ["Tm", 0.8226, 0.5077, 0.9402], ["O", 0.4887, 0.8177, 0.6747], ["O", 0.3291, 0.667, 0.6228], ["O", 0.8288, 0.6824, 0.9631], ["O", 0.3931, 0.4765, 0.9049], ["Tm", 0.1507, 0.4559, 0.7151], ["O", 0.2548, 0.3052, 0.7998], ["O", 0.969, 0.4352, 0.6808], ["O", 0.4955, 0.9989, 0.6247], ["Tm", 0.1247, 0.971, 0.6488], ["O", 0.7868, 0.4928, 0.7345], ["O", 0.9644, 0.4924, 0.9101], ["O", 0.3127, 0.6561, 0.9666], ["O", 0.7986, 0.6269, 0.855], ["O", 0.6638, 0.3241, 0.9638], ["Tm", 0.063, 0.9258, 0.7763], ["Tm", 0.6077, 0.5683, 0.8818], ["O", 0.6782, 0.1925, 0.6688], ["O", 0.6548, 0.7527, 0.9105], ["O", 0.6467, 0.4279, 0.9094], ["O", 0.1783, 0.0578, 0.736], ["O", 0.3184, 0.3969, 0.7289], ["Tm", 0.3498, 0.2145, 0.8256], ["O", 0.5953, 0.5096, 0.7793], ["Tm", 0.9969, 0.0768, 0.7137], ["Tm", 0.4785, 0.6664, 0.939], ["Tm", 0.3351, 0.7617, 0.7652], ["O", 0.4869, 0.9814, 0.9645], ["O", 0.6961, 0.1272, 0.7733], ["Tm", 0.0162, 0.3132, 0.6489], ["O", 0.1761, 0.8425, 0.62], ["Ba", 0.2771, 0.91, 0.9228], ["Tm", 0.6586, 0.3134, 0.7639], ["O", 0.8999, 0.93, 0.8861], ["O", 0.0972, 0.765, 0.8601], ["O", 0.5106, 0.3896, 0.8508], ["Tm", 0.6874, 0.9712, 0.7441], ["Tm", 0.9982, 0.5756, 0.7571], ["Tm", 0.9162, 0.5685, 0.6527], ["Tm", 0.1352, 0.499, 0.9393], ["O", 0.5508, 0.2094, 0.7264], ["Tm", 0.9568, 0.5288, 0.8663], ["O", 0.2995, 0.6688, 0.9109], ["O", 0.0028, 0.491, 0.6222], ["O", 0.9996, 0.0156, 0.6215], ["Ba", 0.4971, 0.5894, 0.6542], ["O", 0.5263, 0.7099, 0.86], ["O", 0.8535, 0.458, 0.7916], ["O", 0.1385, 0.807, 0.965], ["O", 0.6663, 0.8344, 0.9644], ["Tm", 0.3741, 0.4681, 0.7702], ["O", 0.221, 0.544, 0.7737], ["O", 0.9663, 0.3634, 0.7393], ["O", 0.9998, 0.9278, 0.687], ["O", 0.335, 0.1598, 0.9644], ["O", 0.8404, 0.1643, 0.9645], ["Tm", 0.3759, 0.2343, 0.7116], ["O", 0.8628, 0.7705, 0.798], ["Tm", 0.6099, 0.0961, 0.8172], ["O", 0.1888, 0.3519, 0.6221], ["O", 0.1765, 0.3508, 0.9626], ["Tm", 0.6971, 0.9319, 0.8788], ["Tm", 0.4121, 0.3187, 0.933], ["O", 0.9808, 0.7615, 0.7431], ["Tm", 0.5056, 0.211, 0.6517], ["O", 0.1524, 0.9964, 0.8214], ["Ba", 0.0131, 0.3233, 0.8057], ["Tm", 0.7806, 0.289, 0.7071], ["Tm", 0.8483, 0.864, 0.9369], ["Tm", 0.7617, 0.6817, 0.7538], ["O", 0.7843, 0.0706, 0.7046], ["O", 0.1685, 0.7959, 0.7845], ["O", 0.672, 0.3627, 0.6227], ["Tm", 0.701, 0.4703, 0.8202], ["O", 0.6413, 0.0819, 0.9], ["O", 0.1975, 0.69, 0.7264], ["O", 0.123, 0.4975, 0.8498], ["O", 0.6634, 0.8377, 0.624], ["O", 0.323, 0.1543, 0.6222], ["Ba", 0.6236, 0.7751, 0.8104], ["Tm", 0.3183, 0.8166, 0.6518], ["O", 0.5, 0.5059, 0.9641], ["O", 0.3842, 0.1634, 0.9029], ["Tm", 0.6745, 0.9985, 0.6572], ["O", 0.7589, 0.336, 0.8474], ["O", 0.4449, 0.8782, 0.8049], ["Tm", 0.5689, 0.228, 0.8786], ["O", 0.8443, 0.6734, 0.6235], ["O", 0.8368, 0.1606, 0.6234], ["O", 0.5345, 0.748, 0.7555], ["Tm", 0.663, 0.1385, 0.9439], ["O", 0.8602, 0.9375, 0.7509], ["Tm", 0.9615, 0.8495, 0.8495], ["O", 0.7392, 0.0152, 0.8368], ["O", 0.4922, 0.3658, 0.6767], ["O", 0.3133, 0.0373, 0.6791], ["Tm", 0.3136, 0.5722, 0.8742]]}, "structure_after_r2scan": {"lattice_angstrom": [[9.228, 5.328, 0.0], [-9.228, 5.328, 0.0], [0.0, 0.0, 46.649]], "sites_fractional": [["Si", 0.0035, 0.4994, 0.5869], ["Si", 0.1691, 0.8354, 0.5857], ["Si", 0.9995, 0.004, 0.5876], ["Si", 0.1734, 0.3345, 0.5876], ["Si", 0.3345, 0.6695, 0.5877], ["Si", 0.3295, 0.1628, 0.5876], ["Si", 0.5022, 0.5001, 0.5786], ["Si", 0.6679, 0.8366, 0.5891], ["Si", 0.5012, 0.0009, 0.5888], ["Si", 0.6745, 0.3414, 0.5882], ["Si", 0.8401, 0.6701, 0.589], ["Si", 0.834, 0.1643, 0.5881], ["C", 0.1682, 0.6666, 0.5735], ["C", 0.3372, 0.0018, 0.5735], ["C", 0.1685, 0.1681, 0.5735], ["C", 0.3363, 0.5034, 0.5734], ["C", 0.5016, 0.8353, 0.5746], ["C", 0.5007, 0.3316, 0.5743], ["C", 0.6704, 0.6689, 0.5751], ["C", 0.832, 0.9992, 0.5737], ["C", 0.6682, 0.1693, 0.5754], ["C", 0.8384, 0.5039, 0.5739], ["C", 0.0013, 0.8364, 0.574], ["C", 0.0029, 0.332, 0.5744], ["Si", 0.1669, 0.6668, 0.5334], ["Si", 0.3341, 0.0002, 0.5335], ["Si", 0.1663, 0.1662, 0.5335], ["Si", 0.3329, 0.5006, 0.5325], ["Si", 0.5003, 0.8346, 0.534], ["Si", 0.4997, 0.3317, 0.5328], ["Si", 0.6682, 0.6681, 0.5331], ["Si", 0.8327, 0.0, 0.5337], ["Si", 0.667, 0.1668, 0.5343], ["Si", 0.8349, 0.5009, 0.5337], ["Si", 0.0001, 0.8336, 0.5338], ["Si", 0.9999, 0.3321, 0.5339], ["C", 0.1667, 0.5, 0.5201], ["C", 0.3333, 0.8333, 0.5201], ["C", 0.1667, 1.0, 0.5201], ["C", 0.3333, 0.3333, 0.5201], ["C", 0.5, 0.6667, 0.5201], ["C", 0.5, 0.1667, 0.5201], ["C", 0.6667, 0.5, 0.5201], ["C", 0.8333, 0.8333, 0.5201], ["C", 0.6667, 1.0, 0.5201], ["C", 0.8333, 0.3333, 0.5201], ["C", 0.0, 0.6667, 0.5201], ["C", 0.0, 0.1667, 0.5201], ["Si", 0.1667, 0.5, 0.4795], ["Si", 0.3333, 0.8333, 0.4795], ["Si", 0.1667, 1.0, 0.4795], ["Si", 0.3333, 0.3333, 0.4795], ["Si", 0.5, 0.6667, 0.4795], ["Si", 0.5, 0.1667, 0.4795], ["Si", 0.6667, 0.5, 0.4795], ["Si", 0.8333, 0.8333, 0.4795], ["Si", 0.6667, 1.0, 0.4795], ["Si", 0.8333, 0.3333, 0.4795], ["Si", 0.0, 0.6667, 0.4795], ["Si", 0.0, 0.1667, 0.4795], ["C", 0.1667, 0.6667, 0.466], ["C", 0.3333, 0.0, 0.466], ["C", 0.1667, 0.1667, 0.466], ["C", 0.3333, 0.5, 0.466], ["C", 0.5, 0.8333, 0.466], ["C", 0.5, 0.3333, 0.466], ["C", 0.6667, 0.6667, 0.466], ["C", 0.8333, 0.0, 0.466], ["C", 0.6667, 0.1667, 0.466], ["C", 0.8333, 0.5, 0.466], ["C", 0.0, 0.8333, 0.466], ["C", 0.0, 0.3333, 0.466], ["Si", 0.1667, 0.6667, 0.4255], ["Si", 0.3333, 0.0, 0.4255], ["Si", 0.1667, 0.1667, 0.4255], ["Si", 0.3333, 0.5, 0.4255], ["Si", 0.5, 0.8333, 0.4255], ["Si", 0.5, 0.3333, 0.4255], ["Si", 0.6667, 0.6667, 0.4255], ["Si", 0.8333, 0.0, 0.4255], ["Si", 0.6667, 0.1667, 0.4255], ["Si", 0.8333, 0.5, 0.4255], ["Si", 0.0, 0.8333, 0.4255], ["Si", 0.0, 0.3333, 0.4255], ["C", 1.0, 0.5, 0.4122], ["C", 0.1667, 0.8333, 0.4122], ["C", 0.0, 0.0, 0.4122], ["C", 0.1667, 0.3333, 0.4122], ["C", 0.3333, 0.6667, 0.4122], ["C", 0.3333, 0.1667, 0.4122], ["C", 0.5, 0.5, 0.4122], ["C", 0.6667, 0.8333, 0.4122], ["C", 0.5, 1.0, 0.4122], ["C", 0.6667, 0.3333, 0.4122], ["C", 0.8333, 0.6667, 0.4122], ["C", 0.8333, 0.1667, 0.4122], ["Si", 1.0, 0.5, 0.3716], ["Si", 0.1667, 0.8333, 0.3716], ["Si", 0.0, 0.0, 0.3716], ["Si", 0.1667, 0.3333, 0.3716], ["Si", 0.3333, 0.6667, 0.3716], ["Si", 0.3333, 0.1667, 0.3716], ["Si", 0.5, 0.5, 0.3716], ["Si", 0.6667, 0.8333, 0.3716], ["Si", 0.5, 1.0, 0.3716], ["Si", 0.6667, 0.3333, 0.3716], ["Si", 0.8333, 0.6667, 0.3716], ["Si", 0.8333, 0.1667, 0.3716], ["C", 0.1667, 0.6667, 0.358], ["C", 0.3333, 0.0, 0.358], ["C", 0.1667, 0.1667, 0.358], ["C", 0.3333, 0.5, 0.358], ["C", 0.5, 0.8333, 0.358], ["C", 0.5, 0.3333, 0.358], ["C", 0.6667, 0.6667, 0.358], ["C", 0.8333, 0.0, 0.358], ["C", 0.6667, 0.1667, 0.358], ["C", 0.8333, 0.5, 0.358], ["C", 0.0, 0.8333, 0.358], ["C", 0.0, 0.3333, 0.358], ["H", 0.1667, 0.6667, 0.3351], ["H", 0.3333, 0.0, 0.3351], ["H", 0.1667, 0.1667, 0.3351], ["H", 0.3333, 0.5, 0.3351], ["H", 0.5, 0.8333, 0.3351], ["H", 0.5, 0.3333, 0.3351], ["H", 0.6667, 0.6667, 0.3351], ["H", 0.8333, 0.0, 0.3351], ["H", 0.6667, 0.1667, 0.3351], ["H", 0.8333, 0.5, 0.3351], ["H", 0.0, 0.8333, 0.3351], ["H", 0.0, 0.3333, 0.3351], ["Si", 0.9977, 0.497, 0.0026], ["Si", 0.158, 0.8272, 0.9989], ["Si", 0.001, 0.0038, 0.0002], ["Si", 0.1663, 0.3321, 0.999], ["Si", 0.3277, 0.6628, 0.0014], ["Si", 0.3274, 0.1613, 0.9996], ["Si", 0.4984, 0.4992, 0.0009], ["Si", 0.6663, 0.8347, 0.0004], ["Si", 0.4911, 0.9915, 0.9998], ["Si", 0.661, 0.3294, 0.0003], ["Si", 0.8319, 0.6716, 0.0002], ["Si", 0.8331, 0.1662, 0.9992], ["C", 0.1632, 0.6648, 0.0144], ["C", 0.3275, 0.9947, 0.013], ["C", 0.1661, 0.1675, 0.0137], ["C", 0.3319, 0.4981, 0.0138], ["C", 0.4973, 0.83, 0.0135], ["C", 0.4968, 0.331, 0.0132], ["C", 0.6649, 0.6669, 0.0136], ["C", 0.8318, 0.0004, 0.0135], ["C", 0.6623, 0.1631, 0.0125], ["C", 0.8289, 0.4998, 0.0127], ["C", 0.9972, 0.8341, 0.0137], ["C", 0.9987, 0.3307, 0.0138], ["Si", 0.1664, 0.6668, 0.0543], ["Si", 0.3319, 0.9987, 0.0535], ["Si", 0.1666, 0.167, 0.0538], ["Si", 0.3328, 0.4992, 0.054], ["Si", 0.4997, 0.8328, 0.054], ["Si", 0.4992, 0.3326, 0.0538], ["Si", 0.6667, 0.667, 0.054], ["Si", 0.8331, 0.0003, 0.0538], ["Si", 0.6656, 0.1657, 0.0535], ["Si", 0.8321, 0.5002, 0.0539], ["Si", 0.9996, 0.8336, 0.0538], ["Si", 0.0001, 0.3321, 0.0539], ["C", 0.1667, 0.5, 0.0674], ["C", 0.3333, 0.8333, 0.0674], ["C", 0.1667, 1.0, 0.0674], ["C", 0.3333, 0.3333, 0.0674], ["C", 0.5, 0.6667, 0.0674], ["C", 0.5, 0.1667, 0.0674], ["C", 0.6667, 0.5, 0.0674], ["C", 0.8333, 0.8333, 0.0674], ["C", 0.6667, 1.0, 0.0674], ["C", 0.8333, 0.3333, 0.0674], ["C", 0.0, 0.6667, 0.0674], ["C", 0.0, 0.1667, 0.0674], ["Si", 0.1667, 0.5, 0.1079], ["Si", 0.3333, 0.8333, 0.1079], ["Si", 0.1667, 1.0, 0.1079], ["Si", 0.3333, 0.3333, 0.1079], ["Si", 0.5, 0.6667, 0.1079], ["Si", 0.5, 0.1667, 0.1079], ["Si", 0.6667, 0.5, 0.1079], ["Si", 0.8333, 0.8333, 0.1079], ["Si", 0.6667, 1.0, 0.1079], ["Si", 0.8333, 0.3333, 0.1079], ["Si", 0.0, 0.6667, 0.1079], ["Si", 0.0, 0.1667, 0.1079], ["C", 0.1667, 0.6667, 0.1215], ["C", 0.3333, 0.0, 0.1215], ["C", 0.1667, 0.1667, 0.1215], ["C", 0.3333, 0.5, 0.1215], ["C", 0.5, 0.8333, 0.1215], ["C", 0.5, 0.3333, 0.1215], ["C", 0.6667, 0.6667, 0.1215], ["C", 0.8333, 0.0, 0.1215], ["C", 0.6667, 0.1667, 0.1215], ["C", 0.8333, 0.5, 0.1215], ["C", 0.0, 0.8333, 0.1215], ["C", 0.0, 0.3333, 0.1215], ["Si", 0.1667, 0.6667, 0.1619], ["Si", 0.3333, 0.0, 0.1619], ["Si", 0.1667, 0.1667, 0.1619], ["Si", 0.3333, 0.5, 0.1619], ["Si", 0.5, 0.8333, 0.1619], ["Si", 0.5, 0.3333, 0.1619], ["Si", 0.6667, 0.6667, 0.1619], ["Si", 0.8333, 0.0, 0.1619], ["Si", 0.6667, 0.1667, 0.1619], ["Si", 0.8333, 0.5, 0.1619], ["Si", 0.0, 0.8333, 0.1619], ["Si", 0.0, 0.3333, 0.1619], ["C", 1.0, 0.5, 0.1753], ["C", 0.1667, 0.8333, 0.1753], ["C", 0.0, 0.0, 0.1753], ["C", 0.1667, 0.3333, 0.1753], ["C", 0.3333, 0.6667, 0.1753], ["C", 0.3333, 0.1667, 0.1753], ["C", 0.5, 0.5, 0.1753], ["C", 0.6667, 0.8333, 0.1753], ["C", 0.5, 1.0, 0.1753], ["C", 0.6667, 0.3333, 0.1753], ["C", 0.8333, 0.6667, 0.1753], ["C", 0.8333, 0.1667, 0.1753], ["Si", 1.0, 0.5, 0.2159], ["Si", 0.1667, 0.8333, 0.2159], ["Si", 0.0, 0.0, 0.2159], ["Si", 0.1667, 0.3333, 0.2159], ["Si", 0.3333, 0.6667, 0.2159], ["Si", 0.3333, 0.1667, 0.2159], ["Si", 0.5, 0.5, 0.2159], ["Si", 0.6667, 0.8333, 0.2159], ["Si", 0.5, 1.0, 0.2159], ["Si", 0.6667, 0.3333, 0.2159], ["Si", 0.8333, 0.6667, 0.2159], ["Si", 0.8333, 0.1667, 0.2159], ["C", 0.1667, 0.6667, 0.2294], ["C", 0.3333, 0.0, 0.2294], ["C", 0.1667, 0.1667, 0.2294], ["C", 0.3333, 0.5, 0.2294], ["C", 0.5, 0.8333, 0.2294], ["C", 0.5, 0.3333, 0.2294], ["C", 0.6667, 0.6667, 0.2294], ["C", 0.8333, 0.0, 0.2294], ["C", 0.6667, 0.1667, 0.2294], ["C", 0.8333, 0.5, 0.2294], ["C", 0.0, 0.8333, 0.2294], ["C", 0.0, 0.3333, 0.2294], ["H", 0.1667, 0.6667, 0.2524], ["H", 0.3333, 0.0, 0.2524], ["H", 0.1667, 0.1667, 0.2524], ["H", 0.3333, 0.5, 0.2524], ["H", 0.5, 0.8333, 0.2524], ["H", 0.5, 0.3333, 0.2524], ["H", 0.6667, 0.6667, 0.2524], ["H", 0.8333, 0.0, 0.2524], ["H", 0.6667, 0.1667, 0.2524], ["H", 0.8333, 0.5, 0.2524], ["H", 0.0, 0.8333, 0.2524], ["H", 0.0, 0.3333, 0.2524], ["O", 0.0012, 0.0098, 0.9657], ["O", 0.9914, 0.4914, 0.9675], ["Tm", 0.2786, 0.8639, 0.826], ["O", 0.1044, 0.7456, 0.6698], ["O", 0.1074, 0.2697, 0.6851], ["O", 0.4482, 0.0637, 0.8467], ["Tm", 0.1511, 0.8608, 0.7094], ["O", 0.5498, 0.2445, 0.8013], ["Tm", 0.8403, 0.5113, 0.9416], ["O", 0.4923, 0.8104, 0.6739], ["O", 0.3312, 0.6644, 0.6225], ["O", 0.8294, 0.6802, 0.9637], ["O", 0.4158, 0.4625, 0.9061], ["Tm", 0.1616, 0.4585, 0.7124], ["O", 0.2666, 0.2914, 0.7975], ["O", 0.978, 0.4362, 0.6805], ["O", 0.4987, 0.9974, 0.6249], ["Tm", 0.1303, 0.9732, 0.6482], ["O", 0.8018, 0.5004, 0.7355], ["O", 0.9858, 0.5054, 0.9103], ["O", 0.3185, 0.6546, 0.9662], ["O", 0.8163, 0.6179, 0.8549], ["O", 0.6584, 0.3286, 0.9637], ["Tm", 0.083, 0.936, 0.7756], ["Tm", 0.6299, 0.5659, 0.8825], ["O", 0.6864, 0.1872, 0.6689], ["O", 0.6677, 0.7495, 0.9105], ["O", 0.677, 0.4289, 0.9081], ["O", 0.1965, 0.0602, 0.7352], ["O", 0.3226, 0.3884, 0.7277], ["Tm", 0.3685, 0.211, 0.8249], ["O", 0.6121, 0.5091, 0.7801], ["Tm", 0.0179, 0.0867, 0.7137], ["Tm", 0.4881, 0.6608, 0.9394], ["Tm", 0.3572, 0.7618, 0.7632], ["O", 0.4843, 0.976, 0.9646], ["O", 0.7275, 0.1416, 0.7745], ["Tm", 0.018, 0.3116, 0.6471], ["O", 0.1776, 0.8409, 0.6202], ["Ba", 0.2738, 0.8869, 0.9228], ["Tm", 0.6786, 0.318, 0.7641], ["O", 0.917, 0.918, 0.8838], ["O", 0.1143, 0.7542, 0.8576], ["O", 0.5248, 0.3799, 0.852], ["Tm", 0.7139, 0.9798, 0.7461], ["Tm", 0.0151, 0.5821, 0.7571], ["Tm", 0.9175, 0.5673, 0.6524], ["Tm", 0.1433, 0.4917, 0.9399], ["O", 0.569, 0.2089, 0.7267], ["Tm", 0.9743, 0.5208, 0.8661], ["O", 0.3149, 0.6562, 0.91], ["O", 0.0053, 0.4907, 0.6221], ["O", 0.0015, 0.0172, 0.6219], ["Ba", 0.4973, 0.5811, 0.6516], ["O", 0.5394, 0.698, 0.8598], ["O", 0.8754, 0.4627, 0.7919], ["O", 0.1359, 0.8057, 0.9648], ["O", 0.6698, 0.8315, 0.9646], ["Tm", 0.3877, 0.4601, 0.769], ["O", 0.2506, 0.5503, 0.7757], ["O", 0.9853, 0.3681, 0.739], ["O", 0.0095, 0.93, 0.6876], ["O", 0.3287, 0.1607, 0.9652], ["O", 0.829, 0.1693, 0.9643], ["Tm", 0.3935, 0.2314, 0.7107], ["O", 0.8807, 0.7739, 0.7989], ["Tm", 0.6342, 0.0982, 0.8176], ["O", 0.196, 0.3534, 0.6219], ["O", 0.1722, 0.3447, 0.9641], ["Tm", 0.7184, 0.9256, 0.878], ["Tm", 0.457, 0.3206, 0.9367], ["O", 0.9956, 0.7679, 0.7437], ["Tm", 0.5144, 0.2057, 0.6503], ["O", 0.1727, 0.9927, 0.8207], ["Ba", 0.0254, 0.3168, 0.804], ["Tm", 0.7926, 0.2838, 0.7066], ["Tm", 0.8559, 0.8631, 0.9388], ["Tm", 0.7753, 0.6861, 0.7547], ["O", 0.7985, 0.0707, 0.7055], ["O", 0.1896, 0.7979, 0.7827], ["O", 0.6767, 0.3623, 0.6225], ["Tm", 0.7181, 0.468, 0.8202], ["O", 0.6786, 0.0837, 0.8974], ["O", 0.2107, 0.6885, 0.7259], ["O", 0.1328, 0.4725, 0.8511], ["O", 0.6643, 0.8328, 0.6237], ["O", 0.3263, 0.154, 0.6224], ["Ba", 0.6297, 0.7643, 0.8105], ["Tm", 0.3221, 0.8136, 0.6511], ["O", 0.5045, 0.5035, 0.9653], ["O", 0.4676, 0.1491, 0.9149], ["Tm", 0.6797, 0.9911, 0.6567], ["O", 0.7758, 0.3264, 0.8461], ["O", 0.4688, 0.8839, 0.8026], ["Tm", 0.5966, 0.2249, 0.8782], ["O", 0.8444, 0.6727, 0.6237], ["O", 0.8345, 0.1564, 0.6231], ["O", 0.5654, 0.7498, 0.7544], ["Tm", 0.648, 0.1333, 0.941], ["O", 0.8929, 0.9575, 0.7533], ["Tm", 0.9757, 0.8395, 0.8466], ["O", 0.7566, 0.005, 0.8351], ["O", 0.5085, 0.3653, 0.676], ["O", 0.3235, 0.0387, 0.679], ["Tm", 0.3281, 0.5503, 0.8747]]}, "definitions": "The barrier for holes is the channel's valence edge less the insulator's, and that for electrons is the insulator's conduction edge less the channel's. By our own rule, the glass's valence edge passes over one filled level for every 20 anions, which in oxides usually puts it 0.2 to 0.7 eV under the highest, and with nitrogen can put it further. Its conduction edge passes over up to as many empty levels that are spread over fewer than ten atoms.", "run_times": ["r²SCAN and HSE06 on the channel's crystal in our DFT code (8 atoms): 8 s on 16 vCPUs (Intel Xeon).", "melt, quench and vibrations of the glass with PET-MAD, 6 runs (98 atoms): 1,372 to 1,481 s each on 4 vCPUs (AMD EPYC).", "r²SCAN relaxation of the glass in our DFT code, 6 runs (98 atoms): 196 to 450 s each on 16 vCPUs (AMD EPYC).", "levels of the glass in our DFT code, once with HSE06 and twice with dielectric-dependent PBE0, 6 runs (98 atoms): 214 to 361 s each on 16 vCPUs (AMD EPYC).", "melt and quench of the insulator on the channel with PET-MAD, 10 runs (273 atoms): 644 to 1,509 s each on 16 vCPUs (AMD EPYC, Intel Xeon).", "r²SCAN relaxation of the stack in our DFT code, 10 runs (369 atoms): 241 to 536 s each on 16 vCPUs (AMD EPYC)."]}